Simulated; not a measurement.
{"formula": "Na3PuSb2Te6", "space_group": "C2/m", "property": "Bader charges", "method": {"name": "r²SCAN+rVV10, with Bader's analysis of the density", "program": "our DFT code", "known_error": "In our tests on over 100 crystals, our DFT code's and VASP's mean charges of an element differed by 0.01 e in the median, and by about 0.3 e at most, in perchlorates, where our DFT code's match a calculation with all the electrons."}, "notes": ["A Bader charge is not an oxidation state: in a salt it's usually smaller, and in an alloy it also counts how the atoms share the space.", "Our own script averages the atoms' charges, and gives any maximum of the density on a bond between two like atoms of a non-metal or metalloid to those atoms.", "The values leave out spin–orbit coupling.", "The remaining notes are on the crystal's structure and ground state.", "A partly filled 5f shell has several states in r²SCAN, and a calculation can end in one that is up to 0.1 eV per atom above the lowest, with another gap and another ranking of the magnetic orders.", "With moments on an open 5f shell, the gap in r²SCAN+rVV10 was typically one to two thirds of HSE06's in our tests, both without spin–orbit coupling, which may narrow them.", "r²SCAN+rVV10 can choose the wrong magnetic order, or give one to a crystal that really has none."], "caution": "The crystal's structure or ground state is in some doubt; see the notes after the results.", "structure": {"cell": {"a": 7.667, "b": 13.313, "c": 7.867, "beta": 109.03}, "sites": [["Na", "2a", 0, 0, 0], ["Na", "4g", 0, 0.332, 0], ["Pu", "2d", 0, 0.5, 0.5], ["Sb", "4h", 0, 0.1671, 0.5], ["Te", "4i", 0.239, 0, 0.7388], ["Te", "8j", 0.2477, 0.3298, 0.7342]], "relaxed_in": "r²SCAN+rVV10", "starting_structure": "a calculated one from the Alexandria database"}, "values": {"mean_charges_e": {"Na": 0.85, "Pu": 1.6, "Sb": 0.74, "Te": -0.94}, "mean_basin_volumes_Å3": {"Na": 10.2, "Pu": 23.5, "Sb": 24.9, "Te": 45.9}}, "ground_state": {"method": "r²SCAN+rVV10", "program": "our DFT code", "energy_above_hull_meV_per_atom": 5, "magnetic_order": "ferromagnetic", "kind_of_order_is_decided_in_this_method": false}, "notes_on_the_results": {"notes": ["The remaining notes are on the crystal's structure and ground state.", "The ground state's moments on plutonium are the spins alone, without the orbital moments that spin–orbit coupling brings. The real moments on plutonium, and their order, may be quite different, or they may vanish.", "The magnetic order is undecided, since the states that were compared may fill their orbitals differently."]}, "run_times": {"this_property": ["Our DFT code, r²SCAN+rVV10 single point with Bader charges (12 atoms, 108 k-points, spin-polarised): 2.3 min on 16 vCPUs (Intel Xeon)."]}}